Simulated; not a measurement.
{"formula": "C19H17BrO2", "space_group": "P2_1", "property": "electric field gradients and quadrupole couplings", "method": {"name": "r²SCAN+rVV10", "program": "dft", "known_error": "In our tests on 74 crystals, 83 quadrupole couplings of various elements lay typically 10% from the measured ones, and within 25% four times in five, though small ones can be far off."}, "notes": ["The gradients are for atoms at rest. Vzz is the tensor's principal value of largest size. A coupling is the size of eQVzz/h, for the isotope's tabulated quadrupole moment Q (Stone, IAEA, INDC(NDS)-0833, 2021). A site's number counts its element's sites in the structure's order.", "Our tests had no ²H. Where water or a CH₃, NH₃ or NH₄ group turns, a measured coupling is an average, and can be far smaller.", "The remaining notes are on the crystal's structure and ground state.", "In a crystal of molecules, the gap in r²SCAN+rVV10 was typically 35 to 45% narrower than by G₀W₀ in our tests."], "caution": "Some of these results are doubtful; see the notes after them.", "values": {"sites": {"C1": {"Vzz_1e21_V_per_m2": 2.24, "asymmetry": 0.66}, "C2": {"Vzz_1e21_V_per_m2": 0.87, "asymmetry": 0.92}, "C3": {"Vzz_1e21_V_per_m2": 2.97, "asymmetry": 0.16}, "C4": {"Vzz_1e21_V_per_m2": 2.29, "asymmetry": 0.55}, "C5": {"Vzz_1e21_V_per_m2": 2.96, "asymmetry": 0.06}, "C6": {"Vzz_1e21_V_per_m2": 3.1, "asymmetry": 0.12}, "C7": {"Vzz_1e21_V_per_m2": 2.96, "asymmetry": 0.53}, "C8": {"Vzz_1e21_V_per_m2": 2.62, "asymmetry": 0.19}, "C9": {"Vzz_1e21_V_per_m2": 2.18, "asymmetry": 0.59}, "C10": {"Vzz_1e21_V_per_m2": 0.81, "asymmetry": 0.7}, "C11": {"Vzz_1e21_V_per_m2": 3.96, "asymmetry": 0.21}, "C12": {"Vzz_1e21_V_per_m2": 2.88, "asymmetry": 0.07}, "C13": {"Vzz_1e21_V_per_m2": -3.73, "asymmetry": 0.59}, "C14": {"Vzz_1e21_V_per_m2": 2.82, "asymmetry": 0.26}, "C15": {"Vzz_1e21_V_per_m2": 3.34, "asymmetry": 0.05}, "C16": {"Vzz_1e21_V_per_m2": 0.55, "asymmetry": 0.1}, "C17": {"Vzz_1e21_V_per_m2": -3.45, "asymmetry": 0.57}, "C18": {"Vzz_1e21_V_per_m2": 2.64, "asymmetry": 0.22}, "C19": {"Vzz_1e21_V_per_m2": 3.35, "asymmetry": 0.06}, "H1": {"Vzz_1e21_V_per_m2": 2.74, "asymmetry": 0.02, "isotope": "2H", "quadrupole_coupling_size_MHz": 0.189, "highest_NQR_line_MHz": 0.143}, "H2": {"Vzz_1e21_V_per_m2": 2.87, "asymmetry": 0.06, "isotope": "2H", "quadrupole_coupling_size_MHz": 0.198, "highest_NQR_line_MHz": 0.152}, "H3": {"Vzz_1e21_V_per_m2": 2.89, "asymmetry": 0.07, "isotope": "2H", "quadrupole_coupling_size_MHz": 0.199, "highest_NQR_line_MHz": 0.153}, "H4": {"Vzz_1e21_V_per_m2": 2.71, "asymmetry": 0.02, "isotope": "2H", "quadrupole_coupling_size_MHz": 0.187, "highest_NQR_line_MHz": 0.142}, "H5": {"Vzz_1e21_V_per_m2": 2.72, "asymmetry": 0.03, "isotope": "2H", "quadrupole_coupling_size_MHz": 0.188, "highest_NQR_line_MHz": 0.142}, "H6": {"Vzz_1e21_V_per_m2": 2.77, "asymmetry": 0.03, "isotope": "2H", "quadrupole_coupling_size_MHz": 0.192, "highest_NQR_line_MHz": 0.145}, "H7": {"Vzz_1e21_V_per_m2": 2.83, "asymmetry": 0.07, "isotope": "2H", "quadrupole_coupling_size_MHz": 0.196, "highest_NQR_line_MHz": 0.15}, "H8": {"Vzz_1e21_V_per_m2": 2.86, "asymmetry": 0.08, "isotope": "2H", "quadrupole_coupling_size_MHz": 0.198, "highest_NQR_line_MHz": 0.152}, "H9": {"Vzz_1e21_V_per_m2": 2.86, "asymmetry": 0.06, "isotope": "2H", "quadrupole_coupling_size_MHz": 0.198, "highest_NQR_line_MHz": 0.151}, "H10": {"Vzz_1e21_V_per_m2": 2.78, "asymmetry": 0.03, "isotope": "2H", "quadrupole_coupling_size_MHz": 0.192, "highest_NQR_line_MHz": 0.145}, "H11": {"Vzz_1e21_V_per_m2": 2.6, "asymmetry": 0.06, "isotope": "2H", "quadrupole_coupling_size_MHz": 0.18, "highest_NQR_line_MHz": 0.137}, "H12": {"Vzz_1e21_V_per_m2": 2.89, "asymmetry": 0.06, "isotope": "2H", "quadrupole_coupling_size_MHz": 0.199, "highest_NQR_line_MHz": 0.153}, "H13": {"Vzz_1e21_V_per_m2": 2.76, "asymmetry": 0.04, "isotope": "2H", "quadrupole_coupling_size_MHz": 0.191, "highest_NQR_line_MHz": 0.145}, "H14": {"Vzz_1e21_V_per_m2": 2.87, "asymmetry": 0.05, "isotope": "2H", "quadrupole_coupling_size_MHz": 0.198, "highest_NQR_line_MHz": 0.151}, "H15": {"Vzz_1e21_V_per_m2": 2.81, "asymmetry": 0.02, "isotope": "2H", "quadrupole_coupling_size_MHz": 0.194, "highest_NQR_line_MHz": 0.147}, "H16": {"Vzz_1e21_V_per_m2": 2.86, "asymmetry": 0.04, "isotope": "2H", "quadrupole_coupling_size_MHz": 0.198, "highest_NQR_line_MHz": 0.15}, "H17": {"Vzz_1e21_V_per_m2": 2.87, "asymmetry": 0.06, "isotope": "2H", "quadrupole_coupling_size_MHz": 0.198, "highest_NQR_line_MHz": 0.152}, "O1": {"Vzz_1e21_V_per_m2": 15.0, "asymmetry": 0.64, "isotope": "17O", "quadrupole_coupling_size_MHz": 9.27, "highest_NQR_line_MHz": 2.61}, "O2": {"Vzz_1e21_V_per_m2": -13.9, "asymmetry": 0.04, "isotope": "17O", "quadrupole_coupling_size_MHz": 8.6, "highest_NQR_line_MHz": 2.58}, "Br": {"Vzz_1e21_V_per_m2": 73.7, "asymmetry": 0.12, "Vzz_axis": "towards a neighbouring C", "isotope": "79Br", "quadrupole_coupling_size_MHz": 550, "highest_NQR_line_MHz": 276}}}, "structure": {"cell": {"a": 5.626, "b": 8.278, "c": 16.476, "beta": 95.88}, "sites": [["C", "2a", 0.0385, 0, 0.1446], ["C", "2a", 0.0302, 0.9722, 0.4345], ["C", "2a", 0.06, 0.3622, 0.2403], ["C", "2a", 0.0268, 0.7373, 0.7135], ["C", "2a", 0.0827, 0.0724, 0.0715], ["C", "2a", 0.0507, 0.0119, 0.7642], ["C", "2a", 0.0959, 0.0826, 0.2917], ["C", "2a", 0.0814, 0.5594, 0.9974], ["C", "2a", 0.1199, 0.9732, 0.3528], ["C", "2a", 0.1932, 0.3659, 0.5659], ["C", "2a", 0.2129, 0.0176, 0.22], ["C", "2a", 0.1734, 0.4142, 0.8513], ["C", "2a", 0.2501, 0.8337, 0.325], ["C", "2a", 0.2326, 0.7649, 0.674], ["C", "2a", 0.2531, 0.0384, 0.7242], ["C", "2a", 0.3086, 0.3783, 0.4867], ["C", "2a", 0.289, 0.4714, 0.992], ["C", "2a", 0.3378, 0.3981, 0.9196], ["C", "2a", 0.3446, 0.9144, 0.6796], ["H", "2a", 0.0098, 0.595, 0.5468], ["H", "2a", 0.0236, 0.608, 0.2015], ["H", "2a", 0.0461, 0.6162, 0.0541], ["H", "2a", 0.1452, 0.2407, 0.5781], ["H", "2a", 0.1693, 0.9246, 0.4795], ["H", "2a", 0.1796, 0.3525, 0.4341], ["H", "2a", 0.2463, 0.1401, 0.0678], ["H", "2a", 0.2189, 0.3439, 0.2095], ["H", "2a", 0.2127, 0.3605, 0.7942], ["H", "2a", 0.3211, 0.4018, 0.6172], ["H", "2a", 0.3655, 0.0914, 0.2061], ["H", "2a", 0.3071, 0.6682, 0.6402], ["H", "2a", 0.3763, 0.5001, 0.478], ["H", "2a", 0.3445, 0.1537, 0.7277], ["H", "2a", 0.4568, 0.2931, 0.4865], ["H", "2a", 0.5043, 0.9362, 0.6499], ["H", "2a", 0.5014, 0.3306, 0.9163], ["O", "2a", 0.306, 0.8619, 0.2468], ["O", "2a", 0.3077, 0.7101, 0.3604], ["Br", "2a", 0.4857, 0.9523, 0.9142]], "relaxed_in": "r²SCAN+rVV10", "starting_structure": "a measured one from the Crystallography Open Database"}, "ground_state": {"method": "r²SCAN+rVV10", "program": "dft", "energy_above_hull_meV_per_atom": 176, "magnetic_order": "none"}, "notes_on_the_results": {"notes": ["Among the atoms of Br, Vzz lies along 2 different directions.", "By Löwdin's projections, Br's p orbital along the axis of Vzz holds 1.19 electrons, and the two across it 1.94 each on average. These counts move charge from anions to cations, so they compare only between sites with like neighbours, and to about 0.03 electron. In our tests such counts followed large changes of a gradient, but not always those of about 10%.", "Where the asymmetry is near 1, Vzz's sign and axis say little.", "The remaining notes are on the crystal's structure and ground state.", "Its volume ends 8% smaller than in the measured structure from which it began. The calculation leaves out thermal and zero-point expansion."]}, "run_times": {"this_property": ["r²SCAN+rVV10 single point with electric field gradients (78 atoms, 60 k-points): 38 s on 16 vCPUs (AMD EPYC).", "r²SCAN+rVV10 single point (78 atoms, 60 k-points): 61 s on 16 vCPUs (AMD EPYC).", "Together these used 26 vCPU-minutes."]}}